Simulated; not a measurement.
{"formula": "PdPb2", "space_group": "I4/mcm", "property": "sound speeds, the Debye temperature, and rough estimates of the thermal conductivity", "method": {"name": "Christoffel's equation for sound, starting from the crystal as relaxed in vdW-DF3-opt2", "program": "VASP 6.6.1", "run_in": "vdW-DF3-opt2", "by_quantity": ["Debye temperature, longitudinal speed of sound, transverse speed of sound: vdW-DF3-opt2, from the elastic constants"], "in_general": "The elastic constants, from strained cells in the ground state's own method, give the speeds and the Debye temperature. Cahill's model gives the conductivity of a glass, and Slack's formula a rough one for the crystal, with no scattering calculated and the anharmonicity guessed from Poisson's ratio. In our test on 51 measured crystals, with r²SCAN's elastic constants, Slack's was typically off by a factor of 2.6, either way. The ground state's own program gives the stresses. Our own scripts fit the elastic constants to them, and apply the published formulas."}, "values": {"longitudinal_sound_speed_of_a_polycrystal_in_km/s": 2.84, "shear_sound_speed_of_a_polycrystal_in_km/s": 1.25, "Debye_mean_of_the_sound_speeds_in_km/s": 1.41, "highest_sound_speed_in_any_direction_in_km/s": 2.98, "lowest_sound_speed_in_any_direction_in_km/s": 1.03, "acoustic_impedance_of_a_polycrystal_in_MRayl": 34.7, "Debye_temperature_from_the_elastic_constants_in_K": 146, "least_lattice_thermal_conductivity_at_300_K_by_Cahill's_model_in_W/(m_K)": 0.35, "lattice_thermal_conductivity_at_300_K_by_Slack's_formula_in_W/(m_K)": null}, "structure": {"cell": {"a": 6.948, "c": 5.877}, "sites": [["Pd", "4a", 0, 0, 0.25], ["Pb", "8h", 0.1626, 0.6626, 0]], "relaxed_in": "vdW-DF3-opt2", "starting_structure": "a measured one from the Crystallography Open Database"}, "notes_on_the_results": {"notes": ["Sound, from the elastic constants by VASP's vdW-DF3-opt2: in a polycrystal 2.84 km/s lengthwise and 1.25 in shear, from a bulk modulus of 73.0 GPa, a shear modulus of 19.1 GPa and a density of 12.19 g/cm³. Its acoustic impedance is 34.7 MRayl.", "The three waves' speeds in km/s are 2.98, 1.36 and 1.03 along a; 2.94, 1.03 and 1.03 along c. Over all directions they range from 1.03 to 2.98.", "Debye temperature: 146 K, from a mean speed of 1.41 km/s, which is over the single crystal's directions and weights the slowest waves most.", "Cahill's model gives 0.35 W/(m K) at 300 K for the conductivity that its lattice would have as a glass, which is roughly the least that it could have.", "In vdW-DF3-opt2 it is a metal, whose electrons carry and scatter heat, so Slack's estimate is left out."]}, "run_times": {"this_calculation": ["The learned potential PET-OMat, finite-difference Hessian to precondition DFT's relaxation, 4 runs (6 atoms): 8 to 10 s each on 4 vCPUs (Intel Xeon), summing to 36 s.", "VASP, vdW-DF3-opt2 relaxation in a fixed cell for the elastic constants, 4 runs (6 atoms, 12×12×12 k-mesh): from 9.4 min (3 steps) to 31 min (4 steps) on 16 vCPUs, summing to 84 min.", "Together these used 22 vCPU-hours."]}}